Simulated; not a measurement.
{"formula": "Li2ScO2F", "space_group": "Pmmn", "property": "effective masses", "method": {"name": "r²SCAN without spin–orbit coupling or phonons, as the bare bands' conductivity masses, averaged over each edge's carriers at 300 K", "program": "The DFT code and BoltzTraP2 26.3.1", "known_error": "In our tests against HSE06 with spin–orbit coupling, r²SCAN's mean masses were 8% off for the electrons of 12 semiconductors and 13% off for the holes of nine, which were mostly too light."}, "notes": ["A carrier's mass is the harmonic mean over directions.", "The distance to the next band is the least at one k-point, among the states within 0.1 eV of the edge.", "Values are capped at 50 mₑ. A heavier mass is only rough, and the interpolation's noise can make it far too light.", "Coordinates of k are in the reciprocal axes of the conventional cell.", "The remaining notes are on the crystal's structure and ground state.", "The gap in r²SCAN is typically 20 to 30% too narrow, by our tests."], "structure": {"origin_choice": 2, "cell": {"a": 3.065, "b": 4.119, "c": 9.089}, "sites": [["Li", "2a", 0.25, 0.25, 0.0814], ["Li", "2a", 0.25, 0.25, 0.7831], ["Sc", "2a", 0.25, 0.25, 0.3951], ["O", "2b", 0.25, 0.75, 0.433], ["O", "2b", 0.25, 0.75, 0.7532], ["F", "2b", 0.25, 0.75, 0.0778]], "relaxed_in": "r²SCAN", "starting_structure": "a calculated one, made by putting other elements into a structure from the Materials Project or the Crystallography Open Database and relaxing it with the learned potential PET-OMat"}, "values": {"electron_mass_mₑ": 2.2, "electron_masses_by_direction_mₑ": {"along a": 0.88, "along b": 6.2, "along c": 17}, "electron_density_of_states_mass_mₑ": 3.7, "effective_density_of_conduction_states_at_300_K_per_cm3": 1.8e+20, "conduction_bottom_at": "Γ", "distance_to_the_next_conduction_band_eV": 0.0, "hole_mass_mₑ": 1.3, "hole_masses_by_direction_mₑ": {"along a": 0.54, "along b": 2.0, "along c": "over 50"}, "hole_density_of_states_mass_mₑ": 2.5, "effective_density_of_valence_states_at_300_K_per_cm3": 1e+20, "valence_top_at": "zone-boundary point k = (0, 0, 0.5)", "distance_to_the_next_valence_band_eV": 0.18}, "ground_state": {"method": "r²SCAN", "program": "dft", "energy_above_hull_meV_per_atom": 35, "magnetic_order": "none"}, "notes_on_the_results": {"notes": ["The valence band comes within 0.02 eV of its top at Γ too.", "Holes, whose edge lies at the zone-boundary point k = (0, 0, 0.5): 0.54 mₑ along a, 1.99 along b and 260 along c, with a harmonic mean of 1.28. Their band comes within 0.02 eV of that edge at Γ, where the gap counts as direct. Their density-of-states mass, with all bands and valleys, is 2.54 mₑ. At the edge's own wavevector, the next band lies 0.26 eV lower. Among the states within 0.1 eV of the edge, that vertical distance falls to about 0.18 eV."]}, "run_times": {"this_property": ["r²SCAN single point with band energies, 2 runs (12 atoms, 80 k-points): 7 s (bands at 1 k-point) and 14 s (bands at 96 k-points) on 4 vCPUs (Intel Xeon).", "r²SCAN single point with band energies, 4 runs (12 atoms, 80 k-points): from 5 s to 8 s (both of those: bands at 320 k-points) on 16 vCPUs (Intel Xeon), summing to 25 s.", "BoltzTraP2, band interpolation and Boltzmann transport (12 atoms, 5 bands, 602 irreducible k-points): 5 s on 4 vCPUs (AMD EPYC).", "Together these used 8.4 vCPU-minutes."]}}